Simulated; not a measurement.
{"formula": "LaCuSnS3", "space_group": "P2_1/m", "property": "refractive index and optical absorption", "method": {"name": "r²SCAN by independent particles, moved to HSE06's gap, without excitons, local fields, phonons or spin–orbit coupling", "program": "dft", "known_error": "In our tests on 54 crystals with direct gaps over 1.2 eV, it missed the refractive index measured below the gap by 3% on average, while Abbe numbers were about a quarter too high, and absorption near the edge was often only half the measured."}, "notes": ["r²SCAN misplaces the f levels of La, so the transitions from or to them are unreliable.", "The onsets share the error of HSE06's gap. In our tests on 80 compounds of Cu or Ag, HSE06 missed the measured gap by 0.35 eV on average, and was usually too narrow.", "The remaining notes are on the crystal's structure and ground state.", "r²SCAN puts Cu's and Ag's filled d levels too high, so such a compound's gap is typically 0.6 to 1.1 eV too narrow, and can close."], "caution": "Some of these results are doubtful; see the notes after them.", "structure": {"cell": {"a": 8.456, "b": 4.013, "c": 8.583, "beta": 99.42}, "sites": [["La", "2e", 0.1612, 0.25, 0.1914], ["Cu", "2e", 0.5839, 0.25, 0.5761], ["Sn", "2e", 0.6672, 0.25, 0.2013], ["S", "2e", 0.0912, 0.25, 0.8424], ["S", "2e", 0.3029, 0.25, 0.5063], ["S", "2e", 0.608, 0.25, 0.8624]], "relaxed_in": "r²SCAN", "starting_structure": "a calculated one from the Open Quantum Materials Database"}, "values": {"refractive_index_at_long_wavelengths": 2.91, "electronic_permittivity": 8.47, "refractive_index_at_589_nm": 3.37, "refractive_index_at_589_nm_by_polarisation": {"along a": 3.08, "along b": 3.39, "perpendicular to the ab plane": 3.62}, "birefringence_at_long_wavelengths": 0.233, "birefringence_at_589_nm": 0.548, "abbe_number": null, "onset_of_direct_absorption_at_1_per_μm_eV": 1.99, "onset_above_band_gap_eV": 0.45, "onset_of_direct_absorption_at_10_per_μm_eV": 2.56, "direct_absorption_at_589_nm_per_μm": 2.6, "efficiency_of_an_ideal_solar_cell_0.5_μm_thick_by_direct_absorption_percent": 18.2}, "ground_state": {"method": "r²SCAN", "program": "dft", "energy_above_hull_meV_per_atom": 130, "magnetic_order": "none"}, "notes_on_the_results": {"notes": ["Every transition is moved up by 0.63 eV, which makes the least direct gap 1.55 eV, as in HSE06. That is also its band gap, to within 0.02 eV.", "The transition across r²SCAN's least direct gap, at Γ, is forbidden or nearly so: its Kane energy 2|p|²/m is under 0.01 eV. The first transition at that point whose mean Kane energy is 1 eV or more lies 2.66 eV higher.", "Direct absorption that is under 1 per μm, but can still matter in a thick piece, begins at the least direct gap of 1.55 eV.", "Some polarisation reaches 1 per μm at 1.92 eV, and at 2.53 eV all of them do, a spread of 0.61 eV. The first polarisation lies along b and the last along a, 90° apart.", "Up to 9 eV, the mean ε₂, smoothed by 0.1 eV, has a peak of 12 at 4.5 eV.", "Light of 589 nm lies above the direct gap, so the index there is the real part of a complex one, which we haven't tested and which can change fast with the wavelength. The mean index rises by 0.5795 from 656 to 486 nm, for an Abbe number of 4.1, which doesn't count, since the crystal absorbs at or near those wavelengths.", "Sunlight (AM1.5G) offers 27.8 mA/cm² above the band gap of 1.54 eV, of which a film 500 nm thick on a mirror, with no reflection at its front, absorbs 16.2. With only the radiative loss of a perfect absorber with that gap, a film's efficiency would be 18.2%.", "The remaining notes are on the crystal's structure and ground state.", "The crystal's relaxation moved far from the starting structure."]}, "run_times": {"this_property": ["HSE06 single point with band energies (12 atoms, 72 k-points, bands at 4 k-points): 37 s on 16 vCPUs (Intel Xeon).", "r²SCAN single point with independent-particle optics (12 atoms, 120 k-points, 30-point k-mesh for the optics, 140 bands, k·p interpolation between the k-points): 2.3 min on 4 vCPUs (Intel Xeon).", "r²SCAN single point with independent-particle optics (12 atoms, 120 k-points, 1 k-point for the optics, 43 empty bands): 63 s on 4 vCPUs (Intel Xeon).", "Together these used 23 vCPU-minutes."]}}